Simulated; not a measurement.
{"formula": "SrScTbS4", "space_group": "Pnma", "property": "random alloy", "of": {"alloy": "Sr(Sc1-xTbx)2S4", "x": 0.5}, "method": {"name": "r²SCAN on a special quasirandom cell of 112 atoms, at 0 K and without the entropy of mixing; the gap is HSE06's without spin–orbit coupling, self-consistent on one k-point, plus what a dense mesh adds in the end members, and with degenerate band edges averaged", "program": "Our DFT code, and icet 4.0 for the arrangement", "known_error": "In our tests on six semiconductors with 4f electrons in the core, HSE06's gap was narrower than the measured one, mostly an edge of absorption, by 0.35 eV on average and by up to 0.6; in 15 alloys, mostly of tetrahedral semiconductors, its bowing was 0.2 eV off on average."}, "notes": ["Real 4f levels can lie within the gap, and absorb light below it.", "Holding 4f in the core leaves false steps in volume: in our tests on insulators it was about 2% too large with Pr or Nd and 1 to 2% too small with Dy to Tm, against about 0.5% too large with La, Y or Lu. So the end members' difference in size, and the mixing energy that comes from it, can be far off where that difference is small.", "The distances are means over each shared site's 6 nearest atoms.", "Sc is spread evenly over 2 kinds of site, though real atoms may prefer one.", "Tb is calculated as trivalent, with its 4f electrons held in the core, so their moment and levels are left out. Its PAW file is pslibrary's, regenerated with an added f projector that was set by agreement with VASP."], "caution": "Some of these results are doubtful; see the notes after them.", "structure": {"cell": {"a": 11.868, "b": 3.904, "c": 14.055}, "sites": [["Sr", "4c", 0.2413, 0.25, 0.1633], [{"Sc": 0.5, "Tb": 0.5}, "4c", 0.0648, 0.25, 0.3901], [{"Sc": 0.5, "Tb": 0.5}, "4c", 0.0808, 0.25, 0.8997], ["S", "4c", 0.0857, 0.25, 0.5768], ["S", "4c", 0.2942, 0.25, 0.8317], ["S", "4c", 0.3736, 0.25, 0.5267], ["S", "4c", 0.475, 0.25, 0.284]], "relaxed_in": "r²SCAN", "starting_structure": "one between the relaxed SrSc2S4 and SrTb2S4, both begun in the structure of SrSc2S4, which is a measured one from the Crystallography Open Database"}, "values": {"band_gap_eV": 2.5, "band_gap_with_spin_orbit_eV": null, "gap_type": "direct", "valence_top_at": "Γ", "conduction_bottom_at": "Γ", "bowing_at_this_x_eV": -0.01, "end_members_gaps_in_this_structure_eV": {"SrSc2S4": 2.33, "SrTb2S4": 2.67}, "mixing_energy_meV_per_atom": 10.3, "interaction_parameter_eV_per_shared_site": 0.144, "formation_energy_eV_per_atom": -2.375, "density_g_per_cm3": 4.28, "volume_Å3_per_atom": 23.25, "volume_above_vegards_law_percent": 0.2, "mean_nearest_neighbour_distances_Å": {"Sc–S": 2.62, "Tb–S": 2.74}}, "ground_state": {"method": "r²SCAN", "program": "our DFT code", "energy_above_hull_meV_per_atom": 10}, "notes_on_the_results": {"notes": ["Those differ slightly, which adds to the error of any difference between the runs, and can by itself fail a check.", "The gap with spin–orbit coupling isn't given, since our DFT code can't add it with the PAW data that hold the 4f electrons of Tb in the core.", "The structure is the supercell's average, in SrSc2S4's symmetry, and the atoms lie up to 0.19 Å from its sites. A learned potential took the relaxation's first steps, and DFT finished it.", "The formation energy is relative to fcc Sr (ferromagnetic in r²SCAN, unlike the real metal; the moments lower that metal by about 8 meV per Sr atom), hcp Tb (taken without spin, though weak 5d moments would lower that metal by about 20 meV per atom in r²SCAN with 4f frozen), hcp Sc (ferromagnetic in r²SCAN, unlike the real metal; the moments lower that metal by about 40 meV per Sc atom) and orthorhombic S₈.", "Holding 4f in the core leaves false steps in formation energy from one lanthanide to the next. Gd's and Lu's, with 4f in the valence, are 0.15 and 0.2 too weak on that scale. The steps are smaller in alloys. A frozen 4f shell overstates the lanthanides' contraction. In our r²SCAN tests against measured cells, insulators' volumes were typically 2% too large with Pr or Nd and 1 to 2% too small with Dy to Tm, against 0.5% too large with Y, La or Lu."]}, "run_times": {"this_property": ["Our DFT code, r²SCAN single point (28 atoms, 20 k-points, spin-polarised): 45 s on 4 vCPUs (Intel Xeon).", "Our DFT code, r²SCAN single point (28 atoms, 64 k-points): 15 s on 16 vCPUs (AMD EPYC).", "Our DFT code, r²SCAN relaxation (28 atoms, 20 k-points, 5 steps): 13 s on 16 vCPUs (AMD EPYC).", "Our DFT code, r²SCAN single point with band energies (28 atoms, 20 k-points, bands at 64 k-points): 30 s on 16 vCPUs (Intel Xeon).", "Our DFT code, r²SCAN single point with band energies (28 atoms, 20 k-points, bands at 5 k-points): 34 s on 4 vCPUs (Intel Xeon).", "The learned potential PET-OMat, first guess at the structure, which DFT may not use (28 atoms): 7 s on 4 vCPUs (Intel Xeon).", "Our DFT code, r²SCAN single point, 4 runs (28 atoms): from 32 s (12 k-points, spin-polarised) to 54 s (32 k-points) on 4 vCPUs, summing to 2.7 min.", "Our DFT code, r²SCAN single point (28 atoms, 81 k-points): 13 s on 16 vCPUs (AMD EPYC).", "Our DFT code, r²SCAN relaxation, 3 runs (5 steps): from 10 s (28 atoms, 12 k-points) to 2.2 min (112 atoms, 2×2×2 k-mesh) on 16 vCPUs (AMD EPYC), summing to 2.6 min.", "Our DFT code, r²SCAN single point with band energies, 2 runs: 16 s (28 atoms, 12 k-points, bands at 45 k-points) and 34 s (112 atoms, 1 k-point, bands at 1 k-point) on 16 vCPUs (AMD EPYC).", "Our DFT code, r²SCAN single point with band energies (28 atoms, 12 k-points, bands at 4 k-points): 26 s on 4 vCPUs (Intel Xeon).", "The learned potential PET-OMat, relaxations of the shaken end members, with the choice of their supercell (112 atoms): 28 s on 4 vCPUs (Intel Xeon).", "Our DFT code, HSE06 single point with band energies (28 atoms, 24 k-points, bands at 3 k-points): 33 s on 32 vCPUs (AMD EPYC).", "Our DFT code, HSE06 single point with band energies (28 atoms, 4 k-points, bands at 3 k-points): 51 s on 16 vCPUs (AMD EPYC).", "Our DFT code, HSE06 single point with band energies (28 atoms, 12 k-points, bands at 3 k-points): 3.8 min on 32 vCPUs (AMD EPYC).", "Our DFT code, HSE06 single point with band energies (28 atoms, 4 k-points, bands at 3 k-points): 7.2 min on 16 vCPUs (AMD EPYC).", "icet and the learned potential PET-OMat, search for a special quasirandom structure, and its relaxation to start DFT from (112 atoms): 34 s on 4 vCPUs (Intel Xeon).", "Our DFT code, HSE06 single point with unfolded bands (112 atoms, 1 k-point, bands at 1 k-point): 10 min on 32 vCPUs (AMD EPYC).", "Together these used 12 vCPU-hours.", "Its runs, timed or not, include those on its pure end members."]}}